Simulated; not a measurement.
{"formula": "SrAg2", "space_group": "Imma", "property": "relaxed structure and formation energy", "method": {"name": "r²SCAN", "program": "dft", "known_error": "On alloys and other crystals with few anions or none in our tests, it missed measured formation enthalpies by 0.05 eV per atom and volumes by 1.5% on average."}, "notes": ["A learned potential took the relaxation's first steps, and DFT finished it. No distortion of lower symmetry was looked for, except any that an order of spins or orbitals brings, so the crystal may be unstable against one.", "The hull is built from a list of measured and predicted phases of these elements, in the same method. Most of those were relaxed by a learned potential and then loosely by DFT, which in a few left the potential's cell as it was.", "In our tests the cohesive energies of 22 transition metals missed by 0.4 eV per atom on average, and a compound carries its elements' errors in proportion.", "The states at the Fermi level are averaged over about 0.1 eV.", "The formation energy is relative to fcc Sr (ferromagnetic in r²SCAN, unlike the real metal; the moments lower it by about 8 meV per atom) and fcc Ag."], "values": {"formation_energy_eV_per_atom": -0.288, "energy_above_hull_meV_per_atom": 0, "cohesive_energy_eV_per_atom": 2.8, "band_gap_eV": 0.0, "states_at_fermi_level_per_eV_per_atom": 0.35, "unenhanced_sommerfeld_coefficient_mJ_per_K2_per_mol_of_atoms": 0.82, "density_g_per_cm3": 6.58, "volume_Å3_per_atom": 25.53, "magnetic_order": "none", "dimensions_of_bonding": 3, "is_polar": false, "nearest_neighbours_Å": {"Ag–Ag": 2.8, "Sr–Ag": 3.32}, "neighbours": {"Sr": "12 Ag (4 at 3.32, 2 at 3.37 and 6 at 3.50 Å) and 2 Sr at 3.92 Å", "Ag": "4 Ag (2 at 2.80, 1 at 2.82 and 1 at 3.01 Å) and 6 Sr (2 at 3.32, 1 at 3.37 and 3 at 3.50 Å)"}, "lowest_mixture_of_other_formulas": [{"formula": "Sr2Ag3", "space_group": "Cmcm", "share_of_atoms": 0.714, "formation_energy_eV_per_atom": -0.271, "structure_is_from": "Alexandria"}, {"formula": "SrAg5", "space_group": "P6/mmm", "share_of_atoms": 0.286, "formation_energy_eV_per_atom": -0.181, "structure_is_from": "the Materials Project"}], "energy_above_that_mixture_meV_per_atom": -43}, "measured": ["Measured at an unlisted temperature: a = 4.817 Å, b = 7.710 Å and c = 8.263 Å (Zeitschrift für Metallkunde 56, 695, 1965; COD 1509720). The relaxed volume is 0.2% smaller. In the measured cell, the relaxed fractional coordinates put every atom within 0.05 Å of its measured place.", "Measured: volume 25.57 Å³/atom (diffraction)."], "structure": {"cell": {"a": 4.809, "b": 7.703, "c": 8.27}, "sites": [["Sr", "4e", 0, 0.25, 0.0448], ["Ag", "8h", 0, 0.0548, 0.6629]], "relaxed_in": "r²SCAN", "before_relaxation": {"source": "a measured one from the Crystallography Open Database", "space_group": "Imma", "cell": {"a": 4.817, "b": 7.71, "c": 8.263}, "sites": [["Sr", "4e", 0, 0.25, 0.05], ["Ag", "8h", 0, 0.05, 0.66]]}}, "notes_on_the_results": {"notes": ["Learned potentials relaxed some other structures of this formula and put them higher, and DFT didn't calculate them, so one may still be lower. The nearest are in space groups P6/mmm, C2/c and Cmcm, and are estimated to lie about 15, 40 and 115 meV per atom higher.", "The relaxed crystal is itself among the listed phases, one from the Materials Project, and the Materials Project or the COD lists a sample in its space group.", "No lower state came from starting with parallel spins."]}, "run_times": {"relaxation_and_ground_state": ["r²SCAN single point, 5 runs (6 atoms): from 8 s (256 k-points, light settings) to 37 s (256 k-points, spin-polarised, light settings) on 4 vCPUs, summing to 2.0 min.", "r²SCAN relaxation (6 atoms, 256 k-points, 4 steps): 38 s on 4 vCPUs (Intel Xeon).", "r²SCAN single point with band energies (6 atoms, 288 k-points, bands at 231 k-points): 14 s on 16 vCPUs (AMD EPYC).", "Together these used 14 vCPU-minutes."]}}